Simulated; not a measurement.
{"formula": "ZnGaSnSb3", "space_group": "Imm2", "property": "plasma frequency and Fermi velocity", "method": {"name": "r²SCAN+rVV10", "program": "The DFT code and BoltzTraP2 26.3.1", "known_error": "In our tests on 28 metals, its plasma frequencies missed the measured ones by 13% in the median and were mostly too high, most of all in the magnets Fe and FeSn, at 1.7 and 2.6 times the measured."}, "caution": "Some of these results are doubtful; see the notes after them.", "structure": {"cell": {"a": 4.409, "b": 4.43, "c": 18.604}, "sites": [["Zn", "2a", 0, 0, 0], ["Ga", "2a", 0, 0, 0.3469], ["Sn", "2a", 0, 0, 0.6698], ["Sb", "2b", 0, 0.5, 0.265], ["Sb", "2b", 0, 0.5, 0.5769], ["Sb", "2b", 0, 0.5, 0.9253]], "relaxed_in": "r²SCAN+rVV10", "starting_structure": "a calculated one, made by putting other elements into a structure from the Materials Project or the Crystallography Open Database and relaxing it with the learned potential PET-OMat"}, "values": {"plasma_frequency_eV": null, "rms_fermi_velocity_1e5_m_per_s": null, "resistivity_times_mean_free_path_1e-16_ohm_m2": null}, "ground_state": {"method": "r²SCAN+rVV10", "program": "dft", "energy_above_hull_meV_per_atom": 32, "magnetic_order": "none"}, "notes_on_the_results": {"notes": ["BoltzTraP2 interpolated the bands from 12926 irreducible k-points. The sums over the Fermi surface are at 300 K, without spin–orbit coupling. The plasma frequency is Drude's, unscreened. All electrons are taken to have one mean free path λ, which isn't calculated. Correlations that make electrons heavier are left out. The figures below failed a check, so they are only a guide, and aren't given as values.", "The plasma frequency is 0.16 eV along b, 0.12 along a and 0.10 along c, with a root mean square of 0.13. The root-mean-square velocity is 4.33 × 10⁵ m/s.", "The resistivity times λ is 10000 × 10⁻¹⁶ Ω m² along b, 20000 along a and 21000 along c, with a harmonic mean of 15000. A product of over 999 isn't given as a value, since it is only rough, and the k-mesh's noise can make it far too low.", "With under 0.02 states per eV and atom at the Fermi level the sums are unsure, since the k-meshes may miss or misjudge such small pockets of carriers. The valence and conduction bands overlap by next to nothing, if at all, so the number of carriers depends strongly on the temperature.", "These figures aren't quite converged: between the two densest k-meshes that were used, the lowest, the middle and the highest plasma frequency differ by 0.01, 0.00 and 0.00 eV, and their root mean square by 3%.", "A plasma frequency under 0.2 eV may be mostly the k-mesh's noise.", "The remaining notes are on the crystal's structure and ground state.", "The ground state's bands, in r²SCAN+rVV10, touch or overlap only slightly, and that functional can close a real gap."]}, "run_times": {"this_property": ["r²SCAN+rVV10 single point with band energies (6 atoms, 243 k-points, bands at 82 k-points): 20 s on 4 vCPUs (Intel Xeon).", "r²SCAN+rVV10 single point with band energies, 15 runs (6 atoms, 243 k-points): from 9 s (bands at 320 k-points) to 3.2 min (bands at 2,585 k-points) on 16 vCPUs, summing to 11 min.", "BoltzTraP2, band interpolation and Boltzmann transport, 4 runs (6 atoms, 4 bands): from 2 s (192 irreducible k-points) to 7 s (1,331 irreducible k-points) on 4 vCPUs (AMD EPYC), summing to 16 s.", "BoltzTraP2, band interpolation and Boltzmann transport, 2 runs (6 atoms, 4 bands): 67 s (4,232 irreducible k-points) and 12 min (12,926 irreducible k-points) on 32 vCPUs (AMD EPYC).", "Together these used 10 vCPU-hours."]}}